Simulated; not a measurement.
{"formula": "LaRh3Zn2", "space_group": "P6/mmm", "property": "Bader charges", "method": {"name": "r²SCAN, with Bader's analysis of the density", "program": "our DFT code", "known_error": "In our tests on over 100 crystals, our DFT code's and VASP's mean charges of an element differed by 0.01 e in the median, and by about 0.3 e at most, in perchlorates, where our DFT code's match a calculation with all the electrons."}, "notes": ["A Bader charge is not an oxidation state: in a salt it's usually smaller, and in an alloy it also counts how the atoms share the space.", "Our own script averages the atoms' charges, and gives any maximum of the density on a bond between two like atoms of a non-metal or metalloid to those atoms.", "Electrons between the atoms, as in an electride, count as an atom's unless the density has a maximum there."], "values": {"mean_charges_e": {"La": 1.62, "Rh": -0.67, "Zn": 0.19}, "mean_basin_volumes_Å3": {"La": 21.1, "Rh": 19.1, "Zn": 12.5}}, "structure": {"cell": {"a": 5.497, "c": 3.948}, "sites": [["La", "1a", 0, 0, 0], ["Rh", "3g", 0.5, 0, 0.5], ["Zn", "2c", "1/3", "2/3", 0]], "relaxed_in": "r²SCAN", "starting_structure": "a calculated one from the Open Quantum Materials Database"}, "ground_state": {"method": "r²SCAN", "program": "our DFT code", "energy_above_hull_meV_per_atom": 15, "magnetic_order": "none"}, "run_times": {"this_property": ["Our DFT code, r²SCAN single point with Bader charges (6 atoms, 1,053 k-points): 16 s on 4 vCPUs (AMD EPYC)."]}}